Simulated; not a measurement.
{"formula": "Sr6Zn2Al", "space_group": "Immm", "property": "magnetic ground state among collinear orders", "method": {"name": "r²SCAN", "program": "dft", "known_error": "On metals with no moment on V to Ni or in an f shell in our tests, it told rightly whether a magnet has a net moment or is an antiferromagnet in 4 of 7, gave moments to 7 of 18 that have no magnetic order, and made weak magnets' moments several times too large. Its competing phases and elements may have used any of our builds. Put on one zero, their energies agreed within 0.13 meV per atom in nine of ten, but about one magnetic run in fifty ended in another state."}, "notes": ["The moments are spins alone, and a site's is that within a sphere whose radius is about 0.4 of its atom's shortest bond.", "A label such as Sr1 counts that element's sites, in the structure's order.", "The polarisation is averaged over about 0.1 eV.", "r²SCAN can give a metal moments that are too large, or that the real one lacks, and can choose the wrong order."], "caution": "Some of these results are doubtful; see the notes after them.", "values": {"magnetic_order": "ferrimagnetic", "kind_of_order_is_decided_in_this_method": true, "net_moment_μB_per_formula_unit": 0.05, "magnetisation_T": 0.002, "site_moments_μB": {"Sr1": -0.03, "Zn1": 0.23, "Al1": -0.05, "Al2": -0.08}, "spin_polarisation_at_fermi_level_percent": 2, "list_of_orders": [{"order": "parallel spins on Zn1", "energy_meV_per_magnetic_atom": 0}, {"order": "spins opposed in none of the Zn1–Zn1 pairs at 3.96 Å, none at 7.22 Å and 1/4 at 8.02 Å", "energy_meV_per_magnetic_atom": 10.0}, {"order": "spins opposed in all of the Zn1–Zn1 pairs at 3.96 Å, all at 7.22 Å and none at 8.02 Å", "energy_meV_per_magnetic_atom": 42}, {"order": "spins opposed in none of the Zn1–Zn1 pairs at 3.96 Å, all at 7.22 Å and half at 8.02 Å", "energy_meV_per_magnetic_atom": 57}]}, "structure": {"cell": {"a": 10.647, "b": 11.179, "c": 11.551}, "sites": [["Sr", "8l", 0, 0.318, 0.2494], ["Sr", "8m", 0.1886, 0, 0.164], ["Sr", "8n", 0.2754, 0.3248, 0], ["Zn", "4g", 0, 0.1771, 0], ["Zn", "4i", 0, 0, 0.3901], ["Al", "2b", 0, 0.5, 0.5], ["Al", "2d", 0.5, 0, 0.5]], "relaxed_in": "r²SCAN", "starting_structure": "a calculated one from the Alexandria database"}, "ground_state": {"method": "r²SCAN", "program": "dft", "energy_above_hull_meV_per_atom": 34}, "notes_on_the_results": {"notes": ["By their coarse meshes of k-points, the list's energies can be several meV off.", "The sites' moments are largely cancelled by an opposed spin that is spread over the other atoms and between them.", "This is the lowest state found from ten collinear starts. The list's distances and energies, per magnetic atom, are from rougher runs with fewer k-points, on the structure relaxed from parallel spins. With the two compared states relaxed and with the full k-points, the best other state whose large spins aren't parallel lies 8.1 meV per magnetic atom higher. The best other state turns over less often than the simplest orders do, as with two layers up and two down, or unevenly, as with one spin in four. Against parallel spins, the lowest of the simplest lies at +37 meV per magnetic atom with the full k-points. The list leaves out further states, from +66 up. The atoms that count as magnetic here are half of the Zn."]}}